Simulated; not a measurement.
{"formula": "CrVO3", "space_group": "P1", "property": "magnetic ground state among collinear orders", "method": {"name": "r²SCAN+U (U = 1 eV on Cr and 1 eV on V)", "program": "dft", "known_error": "On oxides and halides with a U in our tests, it told rightly whether a magnet has a net moment or is an antiferromagnet in 158 of 184, missed measured ordered moments by 0.3 μB on average, and gave an order to 10 of 11 that really have none. Its competing phases and elements may have used any of our builds. Put on one zero, their energies agreed within 0.13 meV per atom in nine of ten, but about one magnetic run in fifty ended in another state."}, "notes": ["The moments are spins alone, and a site's is that within a sphere whose radius is about 0.4 of its atom's shortest bond.", "A label such as Cr1 counts that element's sites, in the structure's order.", "In our tests on oxides, the gap in r²SCAN with a U missed measured ones by 0.5 eV on average, and was about as often too wide as too narrow."], "caution": "Some of these results are doubtful; see the notes after them.", "structure": {"cell": {"a": 5.01, "b": 5.405, "c": 8.647, "alpha": 105.05, "beta": 90.01, "gamma": 117.45}, "sites": [["Cr", "1a", 0, 0, 0], ["Cr", "1a", 0.0378, 0.0836, 0.348], ["Cr", "1a", 0.2909, 0.5869, 0.0986], ["Cr", "1a", 0.7918, 0.5848, 0.6015], ["V", "1a", 0.249, 0.491, 0.7481], ["V", "1a", 0.4911, 0.9882, 0.4987], ["V", "1a", 0.549, 0.0911, 0.8494], ["V", "1a", 0.7419, 0.4897, 0.2487], ["O", "1a", 0.1984, 0.7935, 0.297], ["O", "1a", 0.238, 0.7917, 0.6483], ["O", "1a", 0.2433, 0.7926, 0.9511], ["O", "1a", 0.2926, 0.2913, 0.2028], ["O", "1a", 0.295, 0.2969, 0.8993], ["O", "1a", 0.3358, 0.2959, 0.5481], ["O", "1a", 0.7103, 0.7925, 0.8001], ["O", "1a", 0.7406, 0.7941, 0.1471], ["O", "1a", 0.7437, 0.7927, 0.4539], ["O", "1a", 0.7985, 0.2932, 0.3985], ["O", "1a", 0.7907, 0.2887, 0.7013], ["O", "1a", 0.8404, 0.2917, 0.0485]], "relaxed_in": "r²SCAN+U (U = 1 eV on Cr and 1 eV on V)", "starting_structure": "a calculated one from the Materials Project"}, "values": {"magnetic_order": "antiferromagnetic", "kind_of_order_is_decided_in_this_method": true, "net_moment_μB_per_formula_unit": 0.0, "site_moments_μB": {"Cr1": [2.4, -2.4], "Cr2": [2.38, -2.38], "Cr3": [2.4, -2.4], "Cr4": [2.4, -2.4], "V1": [1.44, -1.44], "V2": [1.49, -1.49], "V3": [1.46, -1.46], "V4": [1.5, -1.5]}, "list_of_orders": [{"order": "the ground state's order (spins opposed in all of the Cr1–Cr3 pairs at 2.72 Å, all of the Cr2–V4 pairs at 2.74 Å, none of the Cr4–V2 pairs at 2.74 Å, all of the V1–V3 pairs at 2.76 Å, all of the V1–V2 pairs at 3.67 Å, all of the Cr2–Cr4 pairs at 3.69 Å and all at 3.71 Å)", "energy_meV_per_magnetic_atom": -18.0}, {"order": "spins opposed in none of the Cr1–Cr3 pairs at 2.72 Å, all of the Cr2–V4 pairs at 2.74 Å, all of the Cr4–V2 pairs at 2.74 Å, all of the V1–V3 pairs at 2.76 Å, half of the V1–V2 pairs at 3.67 Å, half of the Cr2–Cr4 pairs at 3.69 Å and none at 3.71 Å", "energy_meV_per_magnetic_atom": -17.7}, {"order": "spins opposed in all of the Cr1–Cr3 pairs at 2.72 Å, all of the Cr2–V4 pairs at 2.74 Å, all of the Cr4–V2 pairs at 2.74 Å, all of the V1–V3 pairs at 2.76 Å, none of the V1–V2 pairs at 3.67 Å, none of the Cr2–Cr4 pairs at 3.69 Å and none at 3.71 Å", "energy_meV_per_magnetic_atom": -17.5}, {"order": "Cr opposed to V (spins opposed in none of the Cr1–Cr3 pairs at 2.72 Å, all of the Cr2–V4 pairs at 2.74 Å, all of the Cr4–V2 pairs at 2.74 Å, none of the V1–V3 pairs at 2.76 Å, none of the V1–V2 pairs at 3.67 Å, none of the Cr2–Cr4 pairs at 3.69 Å and none at 3.71 Å)", "energy_meV_per_magnetic_atom": -11.8}, {"order": "parallel spins", "energy_meV_per_magnetic_atom": 0}]}, "ground_state": {"method": "r²SCAN+U", "program": "dft", "energy_above_hull_meV_per_atom": 9}, "notes_on_the_results": {"notes": ["By their coarse meshes of k-points, the list's energies can be several meV off.", "Spins are opposed in all of the Cr1–Cr3 pairs at 2.69 Å and in all of the Cr2–V4 pairs at 2.72 Å.", "This is the lowest state found from 50 collinear starts. The list's distances and energies, per Cr or V atom, are from rougher runs with fewer k-points, on the structure relaxed from parallel spins. With the two compared states relaxed and with the full k-points, this state lies 25 meV per Cr or V atom below parallel spins. The list leaves out further states, from −16.0 up.", "The electrons with a U may settle in several states, and this is the lowest that a search found in this cell."]}}